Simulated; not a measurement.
{"formula": "SrIrAl2", "space_group": "R3m", "property": "Bader charges", "method": {"name": "r²SCAN, with Bader's analysis of the density", "program": "our DFT code", "known_error": "In our tests on over 100 crystals, our DFT code's and VASP's mean charges of an element differed by 0.01 e in the median, and by about 0.3 e at most, in perchlorates, where our DFT code's match a calculation with all the electrons."}, "notes": ["Sites are numbered by element in the order of the structure's list, and are given only where an element's atoms differ by 0.05 e or more.", "A Bader charge is not an oxidation state: in a salt it's usually smaller, and in an alloy it also counts how the atoms share the space.", "Our own script averages the atoms' charges, and gives any maximum of the density on a bond between two like atoms of a non-metal or metalloid to those atoms.", "Electrons between the atoms, as in an electride, count as an atom's unless the density has a maximum there.", "The values leave out spin–orbit coupling."], "structure": {"cell": {"a": 4.338, "c": 17.111}, "sites": [["Sr", "3a", 0, 0, 0], ["Ir", "3a", 0, 0, 0.1829], ["Al", "3a", 0, 0, 0.5265], ["Al", "3a", 0, 0, 0.8119]], "relaxed_in": "r²SCAN", "starting_structure": "a calculated one from the Alexandria database"}, "values": {"mean_charges_e": {"Sr": 1.37, "Ir": -4.33, "Al": 1.48}, "charges_of_unlike_sites_e": {"Al1": 1.65, "Al2": 1.3}, "mean_basin_volumes_Å3": {"Sr": 21.9, "Ir": 45.5, "Al": 12.8}}, "ground_state": {"method": "r²SCAN", "program": "our DFT code", "energy_above_hull_meV_per_atom": 46, "magnetic_order": "none"}, "notes_on_the_results": {"notes": ["The remaining notes are on the crystal's structure and ground state.", "The crystal lies 46 meV per atom above another structure of this formula, one built by analogy with a form of SrIrIn₂, in space group Cmcm."]}, "run_times": {"this_property": ["Our DFT code, r²SCAN single point with Bader charges (4 atoms, 2,560 k-points): 35 s on 4 vCPUs (Intel Xeon)."]}}